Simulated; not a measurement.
{"formula": "NaGa3O2F6", "space_group": "P-3m1", "property": "band gap", "method": {"name": "HSE06, without phonons or spin–orbit coupling, but for the values that name the coupling", "program": "dft"}, "values": {"band_gap_eV": 6.27, "gap_type": "direct", "valence_top_at": "Γ", "conduction_bottom_at": "Γ", "least_direct_gap_eV": 6.27, "band_gap_with_spin_orbit_eV": 6.27}, "structure": {"cell": {"a": 5.802, "c": 5.154}, "sites": [["Na", "1a", 0, 0, 0], ["Ga", "3f", 0.5, 0, 0.5], ["O", "2d", "1/3", "2/3", 0.3307], ["F", "6i", 0.1715, 0.8285, 0.7108]], "relaxed_in": "r²SCAN", "starting_structure": "a calculated one, made by putting other elements into a structure from the Materials Project or the Crystallography Open Database and relaxing it with the learned potential PET-OMat"}, "ground_state": {"method": "r²SCAN", "program": "dft", "energy_above_hull_meV_per_atom": 39, "band_gap_eV": 4.98, "magnetic_order": "none"}, "notes_on_the_results": {"notes": ["Spin–orbit coupling doesn't change the gap in r²SCAN on this structure, and so is taken not to change HSE06's."], "on_the_method": {"known_error": "In our tests on 19 crystals other than halides to which it gave over 6 eV, HSE06 missed the measured gap, mostly an edge of absorption, by 0.65 eV on average, and was usually too narrow."}}, "run_times": {"this_property": ["HSE06 single point (12 atoms, 48 k-points): 8 s on 16 vCPUs (Intel Xeon).", "r²SCAN+SOC single point with band energies (12 atoms, 80 k-points, with a search for the band edges over many further k-points): 9 s on 16 vCPUs (Intel Xeon).", "Together these used 4.5 vCPU-minutes.", "Of these, the runs added for a study of the band edges with spin–orbit coupling (methods run: r²SCAN+SOC) used 2.4 vCPU-minutes.", "A calculation may also rest on runs that weren't added for it."]}}